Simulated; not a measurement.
{"formula": "C10H11BrN4", "space_group": "P-1", "property": "relaxed structure and formation energy", "method": {"name": "r²SCAN+rVV10", "program": "dft", "known_error": "On molecular and organic crystals with hydrogen in our tests, none with a Hubbard U, it put 14 formation energies 0.1 eV per atom below their measured enthalpies, and made volumes 5% too small, on average. Its competing phases and elements may have used any of our builds. Put on one zero, their energies agreed within 0.13 meV per atom in nine of ten, but about one magnetic run in fifty ended in another state."}, "notes": ["The hull is built from a list of measured and predicted phases of these elements, in the same method. Most of those were relaxed by a learned potential and then loosely by DFT, which in a few left the potential's cell as it was.", "The formation energy leaves out zero-point energy, which matters with so much hydrogen.", "The cohesive energy is relative to free atoms, and not to free molecules.", "An organic compound can lie far above the hull and still keep, since its bonds change only over high barriers.", "The groups are judged by their atoms' distances, and leave out bonds to metals.", "A label such as C1 counts that element's sites, in the structure's order.", "The formation energy is relative to graphite, H₂ molecules, N₂ molecules and solid Br₂.", "Our list of phases has no other structure of this formula, so none was compared.", "In a crystal of molecules, the gap in r²SCAN+rVV10 was typically 35 to 45% narrower than by G₀W₀ in our tests."], "values": {"formation_energy_eV_per_atom": 0.002, "energy_above_hull_meV_per_atom": 274, "cohesive_energy_eV_per_atom": 4.75, "band_gap_eV": 3.57, "gap_is_direct": false, "least_direct_gap_eV": 3.65, "density_g_per_cm3": 1.69, "volume_Å3_per_atom": 10.11, "magnetic_order": "none", "covalent_groups_of_non_metals_per_formula_unit": {"C10H11BrN4": 1}, "dimensions_of_bonding": 0, "is_polar": false, "nearest_neighbours_Å": {"C–H": 1.08, "N–N": 1.31, "C–N": 1.33, "C–Br": 1.98}, "neighbours": {"C1": "2 H at 1.09 Å (111° apart), 1 C at 1.51 Å and 1 Br at 1.98 Å (C–C–Br 111°)", "C2, C4 and C7": "1 H at 1.08 Å and 2 C at 1.39 to 1.40 Å (C–C–C 118 to 119°)", "C3": "2 H at 1.09 and 1.10 Å (107° apart) and 2 C at 1.51 and 1.52 Å (C–C–C 113°)", "C5": "2 H at 1.09 Å (109° apart), 1 N at 1.45 Å and 1 C at 1.52 Å (N–C–C 112°)", "C6 and C9": "1 H at 1.08 to 1.09 Å, 1 N at 1.33 to 1.34 Å and 1 C at 1.38 to 1.39 Å (N–C–C 104 to 124°)", "C8 and C10": "1 N at 1.34 to 1.36 Å and 2 C at 1.38 to 1.46 Å", "H1, H2, H3, H4, H5, H6, H7, H8, H9, H10 and H11": "1 C at 1.08 to 1.10 Å", "N1": "1 N at 1.31 Å and 1 C at 1.36 Å (N–N–C 109°)", "N2": "2 N at 1.31 and 1.35 Å (107° apart)", "N3": "2 C at 1.33 and 1.34 Å (118° apart)", "N4": "2 C at 1.34 and 1.45 Å and 1 N at 1.35 Å", "Br": "1 C at 1.98 Å"}, "lowest_mixture_of_other_formulas": [{"formula": "C", "share_of_atoms": 0.365}, {"formula": "NH3", "space_group": "P2_13", "share_of_atoms": 0.308, "formation_energy_eV_per_atom": -0.365, "structure_is_from": "the Materials Project"}, {"formula": "NH4Br", "space_group": "P-43m", "share_of_atoms": 0.231, "formation_energy_eV_per_atom": -0.6, "structure_is_from": "the Materials Project"}, {"formula": "C3H6N6", "space_group": "P2_1/c", "share_of_atoms": 0.096, "formation_energy_eV_per_atom": -0.23}], "energy_above_that_mixture_meV_per_atom": 274}, "structure": {"cell": {"a": 5.583, "b": 9.477, "c": 10.036, "alpha": 85.72, "beta": 85.36, "gamma": 84.38}, "sites": [["C", "2i", 0.0143, 0.3719, 0.3049], ["C", "2i", 0.1608, 0.0497, 0.7358], ["C", "2i", 0.1589, 0.5538, 0.7906], ["C", "2i", 0.1743, 0.9535, 0.8464], ["C", "2i", 0.2883, 0.4176, 0.7391], ["C", "2i", 0.3613, 0.2646, 0.9496], ["C", "2i", 0.3676, 0.0692, 0.6527], ["C", "2i", 0.3987, 0.8839, 0.8739], ["C", "2i", 0.419, 0.0089, 0.3146], ["C", "2i", 0.4283, 0.7887, 0.9936], ["H", "2i", -0.0085, 0.1105, 0.7162], ["H", "2i", 0.015, 0.9346, 0.9113], ["H", "2i", 0.0505, 0.5275, 0.8836], ["H", "2i", 0.1118, 0.2769, 0.2656], ["H", "2i", 0.1384, 0.4428, 0.3357], ["H", "2i", 0.1569, 0.3477, 0.7138], ["H", "2i", 0.1724, 0.2519, 0.9742], ["H", "2i", 0.2549, -0.0001, 0.3794], ["H", "2i", 0.2899, 0.6247, 0.8145], ["H", "2i", 0.3647, 0.1429, 0.5648], ["H", "2i", 0.409, 0.4393, 0.6505], ["N", "2i", 0.2392, 0.7403, 0.0724], ["N", "2i", 0.3214, 0.6614, 0.174], ["N", "2i", 0.4001, 0.0976, 0.2059], ["N", "2i", 0.4363, 0.3412, 0.8386], ["Br", "2i", 0.1573, 0.6966, 0.5253]], "relaxed_in": "r²SCAN+rVV10", "before_relaxation": {"source": "a measured one from the Crystallography Open Database", "space_group": "P-1", "cell": {"a": 5.658, "b": 9.688, "c": 10.191, "alpha": 84.5, "beta": 85.66, "gamma": 83.85}, "sites": [["C", "2i", 0.0035, 0.3706, 0.3062], ["C", "2i", 0.1681, 0.0495, 0.7364], ["C", "2i", 0.1702, 0.5555, 0.7876], ["C", "2i", 0.1805, 0.9545, 0.8468], ["C", "2i", 0.2927, 0.421, 0.7392], ["C", "2i", 0.365, 0.2659, 0.9482], ["C", "2i", 0.3717, 0.0674, 0.6552], ["C", "2i", 0.3999, 0.8838, 0.8747], ["C", "2i", 0.4186, 0.0108, 0.3116], ["C", "2i", 0.4287, 0.7879, 0.9946], ["H", "2i", 0.0245, 0.1008, 0.7172], ["H", "2i", 0.0447, 0.9385, 0.901], ["H", "2i", 0.0867, 0.5349, 0.8727], ["H", "2i", 0.089, 0.2913, 0.2663], ["H", "2i", 0.1188, 0.4333, 0.3222], ["H", "2i", 0.1733, 0.364, 0.7168], ["H", "2i", 0.2092, 0.2524, 0.9785], ["H", "2i", 0.283, 0.0007, 0.3678], ["H", "2i", 0.2899, 0.6168, 0.7998], ["H", "2i", 0.3677, 0.1302, 0.5802], ["H", "2i", 0.3925, 0.4424, 0.6597], ["N", "2i", 0.2396, 0.7401, 0.0713], ["N", "2i", 0.3211, 0.6602, 0.1731], ["N", "2i", 0.3995, 0.1, 0.2035], ["N", "2i", 0.4389, 0.3425, 0.8388], ["Br", "2i", 0.1571, 0.6939, 0.5246]]}}, "measured": ["Measured at 90 K: a = 5.658 Å, b = 9.688 Å, c = 10.191 Å, α = 84.50°, β = 85.66° and γ = 83.85° (Crowley et al., Acta Crystallographica E, 2009; COD 2221663). The relaxed volume is 4.7% smaller. In the measured cell, the relaxed fractional coordinates put every atom but H within 0.08 Å of its measured place, and every H within 0.24 Å. A measured place of H is often rough, above all where it was found with X-rays, which hardly see H and put it too near the atom that it is bonded to."], "notes_on_the_results": {"notes": ["DFT reaches this structure both by itself and after a learned potential has taken the relaxation's first steps. No distortion of lower symmetry was looked for, except any that an order of spins or orbitals brings, so the crystal may be unstable against one.", "The strongest bonds, judged by their lengths, form separate C₁₀H₁₁N₄Br groups, and the shortest contact between those is H–H at 2.13 Å. Between atoms other than H it is C–N at 3.36 Å.", "No moments survive from a start with parallel spins.", "The band gap is indirect, from the zone-boundary point k = (0.5, 0, 0.5) to Γ. The least direct gap lies at a point near k = (−0.05, 0.08, 0.17). Here k is in the reciprocal axes of the conventional cell."]}, "run_times": {"relaxation_and_ground_state": ["The learned potential PET-MAD, first guess at the structure, which DFT may not use (52 atoms): 44 s on 4 vCPUs (AMD EPYC).", "r²SCAN+rVV10 single point, 2 runs (52 atoms, 16 k-points, spin-polarised): 13 to 15 s each on 16 vCPUs (AMD EPYC).", "r²SCAN+rVV10 relaxation, 4 runs (52 atoms): from 10 s (20 k-points, 2 steps) to 30 s (16 k-points, 15 steps) on 16 vCPUs (AMD EPYC), summing to 97 s.", "r²SCAN+rVV10 single point with band energies, 2 runs (52 atoms, 20 k-points): 14 s (bands at 51 k-points) and 22 s (bands at 81 k-points) on 16 vCPUs (AMD EPYC).", "Together these used 46 vCPU-minutes."]}}